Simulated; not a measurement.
{"formula": "BAs", "space_group": "F-43m", "property": "a dopant's or impurity's charge states, levels and formation energy", "of": {"defect": "interstitial Zn"}, "series": ["Guests between the atoms in BAs (F-43m)", "Zn between the atoms in different crystals"], "results": {"r²SCAN": {"method": {"name": "r²SCAN supercell at one k-point, searched from several starting structures in PBEsol, with more supplied afterwards, corrected for its size, and set against HSE06's band edges, with the energies of the states that are stable or nearly so from a larger supercell of 128 atoms at four k-points", "program": "VASP 6.6.1 for the supercells and the alignment of the band edges, and our DFT code for the host's permittivities, gap in HSE06 and competing phases, with our own scripts for the search, the relaxations and the size correction", "known_error": "As it's run here, against 10 measured levels of interstitials (all in Si or Ge), this method was 0.08 eV off on average, or 7% of the gap (18% at worst), where guessing mid-gap is 27% off. Any that it didn't find in the gap (2) count as at its edge. That passed our mark. The tests of the method as it's run here weren't blind: the calculation, and our rules for which values count, were refined after results on those cases had been seen, though nothing was fitted to them. Formation energies were checked only for 8 interstitial 3d metals in Si, and were 0.43 eV (16%) from measured ones on average, and mostly too low.", "formation_energies": "They are VASP's, all lowered by 0.07 eV, which is our DFT code's difference from it on single points at a charge of +2, each with its own elements. That is because VASP's PAW files here are lighter."}, "values": {"host_band_gap_in_HSE06_eV": 1.83, "stable_charges": [2, 0], "further_charges_may_be_stable": true, "transition_levels": [{"charges": "+2/0", "above_valence_band_eV": 1.03, "below_conduction_band_eV": 0.8}], "formation_energy_with_fermi_level_at_valence_band_top_eV": {"+2": 4.48, "+1": 5.69, "0": 6.54}, "formation_energy_with_fermi_level_in_mid_gap_eV": 6.31, "growth_for_these_energies": {"favours_the_defect": "most", "chemical_potentials_from_elements_at_0_K_eV": {"Zn": -0.67}, "in_equilibrium_with": ["the phases into which the crystal would decompose, in its place", "elemental As", "solid ZnAs₂ from the Materials Project"]}}, "bader_charges": {"method": "Bader's partition of r²SCAN's density in our DFT code, on VASP's structures and spins, in units of e. They are usually much smaller than formal charges.", "doubt": "For this defect, or for many in silicon, our DFT code warned of the partition, or left some electrons in basins without a nucleus. So all these charges may be far off.", "by_the_cell's_charge": {"+2": {"guest": 0.84, "nearest_neighbours": [{"element": "B", "count": 4, "mean_charge": -0.02, "in_the_perfect_crystal": 0.21}, {"element": "As", "count": 6, "mean_charge": -0.23, "in_the_perfect_crystal": -0.21}]}, "0": {"guest": 0.39, "nearest_neighbours": [{"element": "As", "count": 4, "mean_charge": -0.3, "in_the_perfect_crystal": -0.21}]}, "−2": {"guest": 0.39, "nearest_neighbours": [{"element": "As", "count": 4, "mean_charge": -0.37, "in_the_perfect_crystal": -0.21}]}}}, "second_code": {"method": "Our DFT code repeated the stable states in r²SCAN as single points on VASP's structures and spins, with its own PAW files and its own energies of the elements. It then searched each for a lower electronic state, with the spin free and the atoms held. The structures, the band edges, any change in a larger supercell and any hydrogen-like estimate are taken from the first calculation, so those aren't checked.", "levels_above_valence_band": {"(+2/0)": {"VASP_eV": 1.03, "dft_eV": 1.03, "difference_as_percent_of_the_gap": 0.1}}, "formation_energy_from_the_elements_in_mid_gap": {"VASP_eV": 5.72, "dft_eV": 5.64, "difference_as_percent": -1.3}, "search_by_charge": {"+2": "It found no state more than 0.05 eV lower.", "0": "It found no state more than 0.05 eV lower.", "−2": "It found no state more than 0.05 eV lower."}}}, "HSE06": {"method": {"name": "HSE06 supercell at one k-point, with the atoms relaxed from where r²SCAN left them after a search in PBEsol, and from the structures that were supplied afterwards, and corrected for its size, with r²SCAN's changes of energy in a larger supercell of 128 atoms at four k-points", "program": "Our DFT code, after the semilocal runs in VASP 6.6.1, with our own scripts for the search, the relaxations and the size correction", "known_error": "As it's run here, against 9 measured levels of interstitials (all in Si or Ge), this method was 0.13 eV off on average, or 12% of the gap (28% at worst), where guessing mid-gap is 26% off. Any that it didn't find in the gap (2) count as at its edge. That missed our pass mark, since it lacked over a fifth of the levels. It gave no value for 1 more. The tests of the method as it's run here weren't blind: the calculation, and our rules for which values count, were refined after results on those cases had been seen, though nothing was fitted to them."}, "values": {"host_band_gap_eV": 1.83, "stable_charges": null, "transition_levels": [{"charges": "+2/0", "above_valence_band_eV": 1.13, "below_conduction_band_eV": 0.7}, {"charges": "0/-2", "above_valence_band_eV": null, "below_conduction_band_eV": null}]}}, "DD-RSH-CAM": {"method": {"name": "DD-RSH-CAM supercell at one k-point, with the atoms relaxed from where r²SCAN left them after a search in PBEsol, and from the structures that were supplied afterwards, and corrected for its size, with r²SCAN's changes of energy in a larger supercell of 128 atoms at four k-points", "program": "Our DFT code, after the semilocal runs in VASP 6.6.1, with our own scripts for the search, the relaxations and the size correction", "known_error": "As it's run here, against 9 measured levels of interstitials (all in Si or Ge), this method was 0.23 eV off on average, or 20% of the gap (54% at worst), and mostly too high, where guessing mid-gap is 26% off. Any that it didn't find in the gap (2) count as at its edge. That missed our pass mark, since it lacked over a fifth of the levels. It gave no value for 1 more. The tests of the method as it's run here weren't blind: the calculation, and our rules for which values count, were refined after results on those cases had been seen, though nothing was fitted to them."}, "values": {"stable_charges": null, "transition_levels": null}}}, "agreement": "This defect has no settled list of stable charges in HSE06 or DD-RSH-CAM, so the functionals aren't compared on those, or on whether it has donor or acceptor levels. The one level that can be compared is (+2/0): r²SCAN and HSE06 put it 56% and 62% of the way up their gaps, and differ by 6% of the gap. Levels that aren't settled in HSE06 and DD-RSH-CAM are left out of this comparison, and may differ more. These results aren't independent: they share the structures that were supplied, the hybrids otherwise start from r²SCAN's structures and spins, or from each other's, and try no other charge, and r²SCAN takes HSE06's band edges.", "formation_energy_from_the_elements_in_mid_gap": {"about": "The guest comes from its element at 0 K, and any atom that it replaces returns to its own, so no compound limits their chemical potentials. The Fermi level is in the middle of HSE06's gap, and each method has its own lowest charge there. The elements have r²SCAN's structures and magnetic orders in each method, but for weak moments and moves worth under 0.05 eV, and any change that r²SCAN found in a larger supercell is added in each. Unless it's noted otherwise, the r²SCAN and rev-vdW-DF2 values are VASP's, shifted by our DFT code's difference from it on single points in r²SCAN. The HSE06 value comes from the same code and supercells as its levels, with no dispersion forces. The rev-vdW-DF2 value comes from single points in VASP on r²SCAN's structures and spins, at each charge within 0.5 eV of the lowest in r²SCAN. HSE06's and rev-vdW-DF2's formation energies haven't been checked against measurements.", "r²SCAN": {"program": "VASP, shifted towards our DFT code", "charge": 2, "energy_eV": 5.64}, "HSE06": {"no_value": "It isn't settled in this method."}, "rev-vdW-DF2": {"program": "VASP, shifted towards our DFT code", "charge": 2, "energy_eV": 5.72}, "agreement": {"on_the_sign": "they agree", "spread_eV": 0.08, "spread_as_percent_of_the_mean_size": 1}}, "explaining_quantities": {"about": "These are for the first supercell, and the charges that came out stable, except those whose energy is only an estimate. Each functional relaxes from the last one's structure, and stops once it's predicted to gain under 8 meV more (16 in r²SCAN, after its first step), so distances may be a few hundredths of an Å off its own minimum, or still the last one's. One k-point can split bonds that should be equal, by as much as 6% for a soft centre in a narrow gap, and so a splitting of that size doesn't show a real distortion. A guest's move off its site may be false too. Orbitals are Kohn–Sham ones at the supercell's one k-point, which misses the band edges, and count from that functional's own valence-band top with no correction for the cell's charge, so they aren't transition levels. The nearest atoms needn't all be bonded.", "host_band_edges_on_r²SCAN's_structure_with_the_mean_potentials_aligned": {"r²SCAN": {"valence_band_top_eV": 0.0, "conduction_band_bottom_eV": 1.37}, "HSE06": {"valence_band_top_eV": -0.3, "conduction_band_bottom_eV": 1.52}}, "host_static_permittivity_in_r²SCAN_principal_values": [9.4, 9.4, 9.4], "r²SCAN": {"moments_and_shares": "within VASP's atomic spheres", "by_charge": {"+2": {"no_atom_moved_in_this_functional": true, "nearest_atoms_Å": {"B": [2.13, 2.14, 2.15, 2.15], "As": [2.5, 2.5, 2.51, 2.51, 2.52, 2.52]}, "largest_move_of_a_host_atom_Å": 0.12, "the_cell's_moment_μB": 0, "highest_filled_orbital": {"eV": -0.44, "percent_on_the_guest": 1}, "lowest_empty_orbital": {"eV": 1.37, "percent_on_the_guest": 25}}, "0": {"nearest_atoms_Å": {"As": [2.22, 2.23, 2.23, 2.27]}, "largest_move_of_a_host_atom_Å": 3.33, "the_cell's_moment_μB": 0, "highest_filled_orbital": {"eV": 0.04, "percent_on_the_guest": 9}, "lowest_empty_orbital": {"eV": 1.5, "percent_on_the_guest": 2}}, "-2": {"is_settled": false, "nearest_atoms_Å": {"As": [2.23, 2.24, 2.25, 2.25]}, "largest_move_of_a_host_atom_Å": 3.06, "the_cell's_moment_μB": 0, "highest_filled_orbital": {"eV": 0.45, "percent_on_the_guest": 2}, "lowest_empty_orbital": {"eV": 1.82, "percent_on_the_guest": 1}}}}, "HSE06": {"moments_and_shares": "Hirshfeld's and Voronoi's, in our DFT code", "by_charge": {"+2": {"is_settled": false, "no_atom_moved_in_this_functional": true, "nearest_atoms_Å": {"B": [2.13, 2.14, 2.15, 2.15], "As": [2.5, 2.5, 2.51, 2.51, 2.52, 2.52]}, "largest_move_of_a_host_atom_Å": 0.12, "the_cell's_moment_μB": 0, "highest_filled_orbital": {"eV": -0.51, "percent_on_the_guest": 0}, "lowest_empty_orbital": {"eV": 1.93, "percent_on_the_guest": 12}}, "0": {"is_settled": false, "nearest_atoms_Å": {"As": [2.24, 2.24, 2.25, 2.28]}, "largest_move_of_a_host_atom_Å": 3.34, "the_cell's_moment_μB": 0, "highest_filled_orbital": {"eV": -0.03, "percent_on_the_guest": 8}, "lowest_empty_orbital": {"eV": 1.99, "percent_on_the_guest": 2}}, "-2": {"is_settled": false, "nearest_atoms_Å": {"As": [2.24, 2.25, 2.25, 2.25]}, "largest_move_of_a_host_atom_Å": 3.07, "the_cell's_moment_μB": 0, "highest_filled_orbital": {"eV": 0.43, "percent_on_the_guest": 1}, "lowest_empty_orbital": {"eV": 2.32, "percent_on_the_guest": 1}}}}, "DD-RSH-CAM": {"moments_and_shares": "Hirshfeld's and Voronoi's, in our DFT code", "by_charge": {"+2": {"is_settled": false, "nearest_atoms_Å": {"B": [2.14, 2.15, 2.16, 2.16], "As": [2.5, 2.5, 2.51, 2.51, 2.51, 2.52]}, "largest_move_of_a_host_atom_Å": 0.12, "the_cell's_moment_μB": 0, "highest_filled_orbital": {"eV": -0.51, "percent_on_the_guest": 0}, "lowest_empty_orbital": {"eV": 1.96, "percent_on_the_guest": 10}}, "+1": {"is_settled": false, "nearest_atoms_Å": {"B": [2.14, 2.14, 2.15, 2.15], "As": [2.5, 2.51, 2.51, 2.51, 2.51, 2.51]}, "largest_move_of_a_host_atom_Å": 0.12, "the_cell's_moment_μB": 1, "moment_on_the_guest_μB": 0.1, "highest_filled_orbital": {"eV": 1.46, "percent_on_the_guest": 10}, "lowest_empty_orbital": {"eV": 2.04, "percent_on_the_guest": 9}}, "0": {"is_settled": false, "nearest_atoms_Å": {"As": [2.24, 2.25, 2.26, 2.29]}, "largest_move_of_a_host_atom_Å": 3.34, "the_cell's_moment_μB": 0, "highest_filled_orbital": {"eV": -0.01, "percent_on_the_guest": 8}, "lowest_empty_orbital": {"eV": 2.0, "percent_on_the_guest": 2}}, "-2": {"is_settled": false, "nearest_atoms_Å": {"As": [2.25, 2.26, 2.26, 2.26]}, "largest_move_of_a_host_atom_Å": 3.06, "the_cell's_moment_μB": 0, "highest_filled_orbital": {"eV": 0.4, "percent_on_the_guest": 1}, "lowest_empty_orbital": {"eV": 2.3, "percent_on_the_guest": 1}}}}}, "structure": {"host": {"relaxed_in": "r²SCAN", "relaxed_by": "our DFT code", "cell": {"a": 4.784}, "sites": [["B", "4a", 0, 0, 0], ["As", "4c", 0.25, 0.25, 0.25]], "starting_structure": "a measured one from the Crystallography Open Database"}, "defect_in_r²SCAN": {"supercell_vectors_Å": [[-7.177, 0.0, 7.177], [0.0, 7.177, 7.177], [-7.177, 7.177, 0.0]], "the_16_nearest_atoms_from_the_guest_by_charge_Å": {"+2": [["B", 1.23, 1.22, 1.25], ["B", -1.22, -1.23, 1.25], ["B", -1.25, 1.25, -1.23], ["B", 1.25, -1.25, -1.23], ["As", 0.0, -0.01, -2.5], ["As", -2.5, 0.02, 0.01], ["As", -0.02, 2.51, 0.01], ["As", 2.51, -0.03, 0.01], ["As", 0.02, -2.51, 0.01], ["As", 0.0, -0.01, 2.52], ["B", 1.22, 1.21, -3.59], ["B", -1.22, -1.22, -3.59], ["B", 1.21, 3.61, -1.2], ["B", -3.61, -1.22, -1.2], ["B", 3.61, 1.21, -1.2], ["B", -1.21, -3.62, -1.2]], "0": [["As", -1.38, 1.26, -1.2], ["As", 1.22, 1.27, 1.37], ["As", 1.11, -1.57, -1.13], ["As", -1.33, -1.27, 1.33], ["B", 2.23, 0.66, -2.19], ["B", -0.16, 2.46, -2.29], ["B", 2.32, 2.49, 0.17], ["B", -2.5, -0.01, -2.32], ["B", 2.32, -0.01, 2.51], ["B", -2.48, 2.36, 0.1], ["B", -0.09, 2.35, 2.49], ["B", 2.36, -0.83, -2.37], ["B", 2.35, -2.52, 0.13], ["B", -0.13, -2.55, -2.34], ["B", -2.49, -2.42, 0.11], ["B", -0.11, -2.41, 2.5]], "-2, not settled": [["As", 1.3, -1.29, -1.28], ["As", -1.34, -1.25, 1.3], ["As", -1.29, 1.31, -1.29], ["As", 1.23, 1.33, 1.33], ["B", -2.64, 1.22, 1.24], ["B", -2.19, 2.39, 0.14], ["B", -0.04, -2.38, -2.37], ["B", -2.35, 0.12, 2.4], ["B", 2.36, 0.03, -2.41], ["B", 2.36, -2.4, 0.04], ["B", 2.35, 0.05, 2.46], ["B", 2.35, 2.47, 0.05], ["B", -0.13, -2.35, 2.47], ["B", -2.5, 0.07, -2.35], ["B", -0.1, 2.47, -2.39], ["B", -2.51, -2.36, 0.06]]}}}, "notes": {"on all the methods": ["Charges from +2 to −2 were calculated, in a supercell of 54 atoms whose images lie 10.1 Å apart. There, at one mean-value k-point, away from Γ, VASP relaxed 44 defect structures with PBEsol, and then, with r²SCAN, the best at each charge that the defect held. A relaxation stops, often at its first step in the second functional, once it is predicted to gain under 4 meV more in the first or 8 meV in the second (16 after its first step), and that gain is counted. One that runs out of steps may have up to 50 meV left. The size correction (after Kumagai and Oba) uses a static permittivity of 9.4. Of the structures in PBEsol, 36 began from random places, at charges of +2, +1 and 0. Where PBEsol left other forms near the best there, the lowest few were relaxed in r²SCAN too. That stage found no clearly lower state that is counted. After all that, three more structures were supplied, since other runs of ours suggested a lower state or a further stable charge. At 0 there was one that we had reached by relaxations, at this charge or others, from a structure that a separate search of ours by DFT had found for the same defect in another supercell. At −2 there was one that we had reached by relaxations, at this charge or others, from a starting structure with the guest in a host atom's place and that atom beside it. At −1 there was one that we had reached by relaxations, at this charge or others, from a structure that our searches by DFT had found for another guest in this crystal. Each was relaxed in r²SCAN in the first supercell and, if it was sound there, in the larger one, which decides. That lowered r²SCAN's own state by 0.80 eV at 0. At −1 and −2 it gave the only state that the defect holds by itself in r²SCAN. This study's search in PBEsol hadn't reached −1 and −2. Each form that we had reached so was also tried in PBEsol at any nearby charge where it seemed promising, and only the best were supplied.", "But for what was supplied, only its likeliest places and some random ones were calculated, so a lower one may have been missed.", "A guest that takes a host atom's site, and leaves that atom between the others, can count as this defect too, but the search often misses such forms. The values aren't compared with those of the two as separate defects, which may cost less.", "At a charge of 0 and −2 it has in effect taken one B's site in the first supercell, so the atom without a site is the host's.", "Every value leaves out spin–orbit coupling, which in r²SCAN narrows the host's gap by 0.07 eV (5%).", "The host was relaxed with its symmetry kept. On a coarser k-mesh that both codes took, VASP's gap with the supercell's PAW files differs from our DFT code's in HSE06 by +0.004 eV (+0.2%), and in DD-RSH-CAM by +0.047 eV (+2.6%). The conduction-band bottom is set by our DFT code's gap, so depths below it from VASP's cells would change by as much against VASP's own.", "DD-RSH-CAM's share of exact exchange comes from the electronic permittivity in r²SCAN, and wasn't made self-consistent. Fitted to the screening in the random-phase approximation on r²SCAN's bands, its inverse range is 1.37 Å⁻¹.", "The search can still miss a lower structure. In 91 settled defects of a random sample, twelve further random starting structures at each charge that they held lowered the least energy at some Fermi level by over 0.1 eV in 11, in r²SCAN's first supercell. The median of those falls was 0.4 eV (17% of the gap), and the largest 1.9 eV. Counting unstable charges too, 27 of 424 states fell by over 0.1 eV. This record's values include no such further random structures.", "To scale any error here, 0.1 eV is 5.5% of this crystal's gap in HSE06. The tests and other runs of ours that the methods' notes cite mostly used earlier builds of the programs."], "on r²SCAN": ["Aligned by the mean electrostatic potential, HSE06's valence-band top lies 0.30 eV below r²SCAN's, and its conduction-band bottom 0.15 eV above r²SCAN's, whose gap is 1.37 eV with the supercell's settings. Unless it is said below, a deep level stays put while those edges move, so its depth changes by that edge's shift.", "With r²SCAN, VASP also relaxed the states that are stable or nearly so in a larger supercell, of 128 atoms whose images lie 13.5 Å apart, and corrected them likewise. That changed their energies by −0.06 eV at +2, −0.07 eV at +1, −0.57 eV at 0, −0.17 eV at −1 and −0.29 eV at −2. In that cell they and the perfect crystal were last relaxed with four k-points in place of one, which by itself changed their energies by up to 0.14 eV, except that a state with a trapped or a widely spread carrier kept one, and takes that change from a state without it. The results include those changes, while the structures and the relaxation that follows a capture are the first cell's. Any other charge takes the change of the nearest one that was repeated. Counting from the valence-band top, the first cell alone gave (+2/+1) at 1.23 eV; (+1/0) at 1.34 eV; (0/−1) at 1.53 eV; (−1/−2) at 1.69 eV. Not all of that is settled. A still larger cell might move (+2/0) and (0/−2) by up to as much again, either way.", "The level (+2/0) takes more than one electron at once (negative U), and there the charge +1 lies 0.18 eV higher.", "At a charge of +2, it has 4 B at 2.14 Å and 6 As at 2.50 to 2.52 Å. At a charge of 0, it has 4 As at 2.22 to 2.27 Å, and one B atom has moved 3.3 Å away from it. At a charge of −2, it has 4 As at 2.24 Å, and one B atom has moved 3.1 Å away from it, and two As have formed a bond of 2.69 Å.", "These energies put the crystal 23 meV per atom above its competing phases of other formulas, which is within the functional's error, so it is taken as level with them, which narrows the chemical potentials' range or fixes them. From its element at 0 K, whatever else that would form, it costs 0.67 eV less.", "The following capture's numbers are only for information, and aren't settled, since a carrier has a wide orbital, which so small a cell confines. At a charge of +1 the defect can capture an electron from the conduction-band bottom, which frees 0.98 eV. Its luminescence isn't settled, since too much of its relaxation depends on how the final state lies in the supercell. The atoms then rearrange, by 19.8 amu^½ Å in mass-weighted distance. An atom moves by 1.5 Å or more, even to the nearest copy of the final structure. Any error in HSE06's gap passes into these energies. So this capture's relaxation may include a step from one well to another, which one pair of parabolas doesn't describe, and no phonon energy, Huang–Rhys factor, barrier or width is given. The two charges' structures weren't found in matching places and orientations, and copies that are alike in the crystal can differ in energy in this supercell at its one k-point. So the final state was relaxed again from its copy nearest the initial structure, and ended 0.12 eV lower. This capture is at the level (+1/0), 0.85 eV above the valence-band top and 0.98 eV below the conduction-band bottom. That isn't among the levels above, since the state at a charge of +1 misses being stable by 0.18 eV where it comes nearest. In that state, with one unpaired electron, it has 4 B at 2.13 Å and 6 As at 2.51 Å. The guest has a host atom's site at a charge of 0 but not at +1, so the zero-phonon line and any relaxation energy include that rearrangement, which a capture may not bring about.", "The study stops at a charge of −2, though the defect may have room for more electrons. So a level may be missing, and the formation energy too high where the Fermi level is high.", "At a charge of −2, but for the move of the conduction-band bottom to HSE06's, electrons are bound hardly more deeply than in the perfect crystal, if at all, and may lie on the host. So that charge isn't counted. Whether a charge more negative than 0 is stable isn't known, since that turns on an energy that this method can't give.", "These numbers aren't settled, and are only for information. With the Fermi level at the valence-band top, the formation energy came out at 8.46 eV at a charge of −1 and 10.04 eV at −2. Counted from the valence-band top, the runs put the level (0/−2) at 1.75 eV.", "The chemical potentials rest on energies at 0 K in r²SCAN, by our DFT code, of the elements, the host and any competing phases, each relaxed within its symmetry and searched for lower magnetic states in small cells. Those phases were picked from lists of known and predicted crystals by earlier calculations and learned potentials' estimates, so one may have been missed. Unmeasured cells that seem to be only the host with a little of the guest weren't counted.", "At a charge of 0 the larger supercell changed the energy by far more than is usual, so the two cells may have relaxed to different structures, and the energies and levels there are less sure.", "Only the nearest neighbours are listed, so longer bonds may be left out."], "on HSE06": ["Our DFT code then relaxed the perfect cell and six of the defect's structures in HSE06, on the same lattice. The perfect cell's atoms hardly moved. The valence-band top is the perfect cell's highest level, moved by HSE06's step from its k-point to the true top, and the gap of 1.8 eV is HSE06's by our DFT code.", "The study in r²SCAN has these doubts. At a charge of −2, but for the move of the conduction-band bottom to HSE06's, electrons are bound hardly more deeply than in the perfect crystal, if at all, and may lie on the host. So that charge isn't counted. Whether a charge more negative than 0 is stable isn't known, since that turns on an energy that this method can't give. The hybrid started only from what was supplied, and from that study's structures, so a level beside a charge of −2 isn't settled here either.", "At each structure's end our DFT code searched for a lower electronic state, with the net spin free. The atoms were held in that search, so it can miss a state that is lower only once they have moved. For the states that count it found none more than 0.03 eV lower.", "Last, this hybrid relaxed the defect straight from each supplied structure. At 0, −1 and −2 that gave the state that counts, whose gain on relaxing is from there.", "With r²SCAN, VASP also relaxed the states that are stable or nearly so in a larger supercell, of 128 atoms whose images lie 13.5 Å apart, and corrected them likewise. That changed their energies by −0.06 eV at +2, −0.07 eV at +1, −0.57 eV at 0, −0.17 eV at −1 and −0.29 eV at −2. In that cell they and the perfect crystal were last relaxed with four k-points in place of one, which by itself changed their energies by up to 0.14 eV, except that a state with a trapped or a widely spread carrier kept one, and takes that change from a state without it. HSE06 wasn't run in that cell, and its energies at those charges are given the same changes. A still larger cell might move a level by up to as much again, either way. Any other charge takes the change of the nearest one that was repeated.", "As the Fermi level rises through the gap, the defect's charge seems to go from +2 to 0, then −2. (+2/0) lies 1.13 eV above the valence-band top and 0.70 eV below the conduction-band bottom. It takes more than one electron at once, but there the charge +1 lies 0.04 eV higher, so near that a negative U isn't shown. (0/−2) isn't settled, and came out 1.71 eV above the valence-band top and 0.12 eV below the conduction-band bottom. It takes more than one electron at once (negative U), and there the charge −1 lies 0.20 eV higher.", "Counting from the valence-band top, the study from r²SCAN's energies, in the same gap, has (+2/0) at 1.03 eV; (0/−2) at 1.75 eV. Not all of that study's levels are settled.", "At a charge of +2, it has 4 B at 2.14 Å and 6 As at 2.50 to 2.52 Å. At a charge of 0, it has 4 As at 2.24 to 2.28 Å, and one B atom has moved 3.3 Å away from it. At a charge of −2, it has 4 As at 2.25 Å, and one B atom has moved 3.1 Å away from it, and two As have formed a bond of 2.68 Å.", "The defect's own relaxation in HSE06 gained 0.00 eV at +2, 0.00 eV at +1, 0.02 eV at 0, 0.02 eV at −1 and 0.01 eV at −2.", "The following capture's numbers are only for information, and aren't settled, since one of its two states isn't counted as stable. At a charge of 0 the defect can capture a hole from the valence-band top, which frees 1.08 eV. The atoms then rearrange, by 19.9 amu^½ Å in mass-weighted distance, and give 1.62 eV to phonons, which is more than that, so it gives off no light. An atom moves by 1.5 Å or more, even to the nearest copy of the final structure. Any error in HSE06's gap passes into these energies. So this capture's relaxation may include a step from one well to another, which one pair of parabolas doesn't describe, and no phonon energy, Huang–Rhys factor, barrier or width is given. This capture is at the level (+1/0), 1.08 eV above the valence-band top and 0.74 eV below the conduction-band bottom. That isn't among the levels above, since the state at a charge of +1 misses being stable by 0.04 eV where it comes nearest. In that state, with one unpaired electron, it has 4 B at 2.13 Å and 6 As at 2.51 Å. The guest has a host atom's site at a charge of 0 but not at +1, so the zero-phonon line and any relaxation energy include that rearrangement, which a capture may not bring about.", "That near the conduction-band bottom, and at so high a charge, (0/−2) may not lie in the gap at all, given the error of the correction for the cell's size. The study stops at a charge of −2, though the defect may have room for more electrons. So a level may be missing where the Fermi level is high.", "At a charge of 0 the larger supercell changed the energy by far more than is usual, so the two cells may have relaxed to different structures, and the energies and levels there are less sure. The capture's numbers may then be far off, since its energy includes that change, and its relaxation is the first cell's.", "Only the nearest neighbours are listed, so longer bonds may be left out."], "on DD-RSH-CAM": ["Our DFT code then relaxed the perfect cell and six of the defect's structures in DD-RSH-CAM, on the same lattice. The perfect cell's atoms hardly moved. The valence-band top is the perfect cell's highest level, moved by DD-RSH-CAM's step from its k-point to the true top, and the gap of 1.8 eV is DD-RSH-CAM's by our DFT code. DD-RSH-CAM's share of exact exchange falls from 100% at short range to 11% at long range, which is the inverse of the crystal's electronic permittivity, and is half way between at 0.3 Å.", "At each structure's end our DFT code searched for a lower electronic state, with the net spin free. The atoms were held in that search, so it can miss a state that is lower only once they have moved. For the states that count it found none more than 0.03 eV lower.", "Last, this hybrid relaxed the defect straight from each supplied structure. At 0, −1 and −2 that gave the state that counts, whose gain on relaxing is from there.", "With r²SCAN, VASP also relaxed the states that are stable or nearly so in a larger supercell, of 128 atoms whose images lie 13.5 Å apart, and corrected them likewise. That changed their energies by −0.06 eV at +2, −0.07 eV at +1, −0.57 eV at 0, −0.17 eV at −1 and −0.29 eV at −2. In that cell they and the perfect crystal were last relaxed with four k-points in place of one, which by itself changed their energies by up to 0.14 eV, except that a state with a trapped or a widely spread carrier kept one, and takes that change from a state without it. DD-RSH-CAM wasn't run in that cell, and its energies at those charges are given the same changes. A still larger cell might move a level by up to as much again, either way. Any other charge takes the change of the nearest one that was repeated.", "Its levels in DD-RSH-CAM aren't settled, since at a charge of +1 a carrier has a wide orbital, which in so small a cell gains up to 0.2 eV too much by exchange with itself.", "Counting from the valence-band top, the study from r²SCAN's energies, in HSE06's gap of 1.8 eV, has (+2/0) at 1.03 eV; (0/−2) at 1.75 eV. That puts (+2/0) 0.80 eV and (0/−2) 0.08 eV below HSE06's conduction-band bottom. Not all of that study's levels are settled.", "These further numbers aren't settled. By DD-RSH-CAM's own states, at +2, +1, 0, −1 and −2, (+2/+1) lies 0.65 eV below the conduction-band bottom, (+1/0) lies 0.35 eV below the conduction-band bottom and (0/−2) lies 0.11 eV below the conduction-band bottom. The energy of so spread an electron depends on the cell. At its one k-point, the perfect crystal's lowest empty level lies 0.58 eV above the conduction-band bottom, and the electron gains up to 0.22 eV by exchange with itself.", "At a charge of 0 the larger supercell changed the energy by far more than is usual, so the two cells may have relaxed to different structures, and the energies and levels there are less sure."]}, "run_times": ["HSE06 single point, with a search for lower states, in our DFT code (54 atoms): 76 s on 8 vCPUs (AMD EPYC).", "HSE06 relaxation, with a search for lower states, in our DFT code, 4 runs (54 to 55 atoms): 43 to 269 s each on 8 vCPUs (AMD EPYC, Intel Xeon).", "HSE06 band edges of the host in our DFT code (2 atoms): 4 s on 16 vCPUs (AMD EPYC).", "DD-RSH-CAM single point, with a search for lower states, in our DFT code (54 atoms): 85 s on 8 vCPUs (AMD EPYC).", "DD-RSH-CAM relaxation, with a search for lower states, in our DFT code, 4 runs (54 to 55 atoms): 68 to 429 s each on 8 vCPUs (AMD EPYC, Intel Xeon).", "DD-RSH-CAM band edges of the host in our DFT code (2 atoms): 4 s on 16 vCPUs (AMD EPYC).", "HSE06 relaxation, with a search for lower states, in our DFT code, 4 runs (55 atoms): 12 to 14 s each on one H100.", "HSE06 single point, with a search for lower states, in our DFT code (55 atoms): 12 s on one H100.", "DD-RSH-CAM relaxation, with a search for lower states, in our DFT code, 3 runs (55 atoms): 16 to 17 s each on one H100.", "HSE06 single point of a reference in our DFT code (2 atoms): 15 s on 8 vCPUs (AMD EPYC).", "r²SCAN single point, with a search for lower states, in our DFT code, 4 runs (54 to 55 atoms): 44 to 75 s each on 8 vCPUs (AMD EPYC, AMD EPYC 9755, Intel Xeon).", "r²SCAN single point of a reference in our DFT code (2 atoms): 4 s on 8 vCPUs (AMD EPYC)."]}